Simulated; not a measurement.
{"formula": "MnSb", "space_group": "P6_3/mmc", "property": "Bader charges", "method": {"name": "r²SCAN, with Bader's analysis of the density", "program": "our DFT code", "known_error": "In our tests on over 100 crystals, our DFT code's and VASP's mean charges of an element differed by 0.01 e in the median, and by about 0.3 e at most, in perchlorates, where our DFT code's match a calculation with all the electrons."}, "notes": ["A Bader charge is not an oxidation state: in a salt it's usually smaller, and in an alloy it also counts how the atoms share the space.", "Our own script averages the atoms' charges, and gives any maximum of the density on a bond between two like atoms of a non-metal or metalloid to those atoms.", "Electrons between the atoms, as in an electride, count as an atom's unless the density has a maximum there.", "The values leave out spin–orbit coupling.", "The remaining notes are on the crystal's structure and ground state.", "r²SCAN can give a metal moments that are too large, or that the real one lacks, and can choose the wrong order.", "r²SCAN's large moments on Mn made several metals' volumes over 5% too large in our tests."], "values": {"mean_charges_e": {"Mn": 0.64, "Sb": -0.64}, "mean_basin_volumes_Å3": {"Mn": 13.6, "Sb": 29.6}}, "structure": {"cell": {"a": 4.147, "c": 5.804}, "sites": [["Mn", "2a", 0, 0, 0], ["Sb", "2c", "1/3", "2/3", 0.25]], "relaxed_in": "r²SCAN", "starting_structure": "a measured one from the Crystallography Open Database"}, "ground_state": {"method": "r²SCAN", "program": "our DFT code", "energy_above_hull_meV_per_atom": 0, "magnetic_order": "ferromagnetic"}, "run_times": {"this_property": ["Our DFT code, r²SCAN single point with Bader charges (4 atoms, 3,072 k-points, spin-polarised): 26 s on 4 vCPUs (AMD EPYC)."]}}